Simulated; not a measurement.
{"formula": "Sr2UF8", "space_group": "C2/m", "property": "refractive index and optical absorption", "method": {"name": "r²SCAN+U by independent particles, moved to HSE06's gap, without excitons, local fields, phonons or spin–orbit coupling", "program": "dft", "known_error": "We have no test on magnets, and in our tests on 54 other crystals with direct gaps over 1.2 eV, it missed the refractive index measured below the gap by 3% on average."}, "notes": ["In a magnet one shift for all transitions is crude, and those within an ion's own shell, which colour many such crystals, are missing. With uranium, spin–orbit coupling could lower the edge by anything from almost nothing to about 1.2 eV, and no value from this spectrum is corrected for that. If p, d or f levels of uranium form a band edge, spin–orbit coupling mixes them, which can brighten a weak or forbidden transition, though not one that parity forbids, and can shrink the spread between polarisations. r²SCAN+U misplaces the f levels of uranium, so the transitions from or to them are unreliable.", "Spin–orbit coupling, which is left out, splits a partly filled f shell, and may change the gap and this spectrum markedly.", "The onsets share the error of HSE06's gap. We have no test on such magnets, and in our tests on four magnetic dioxides of actinides HSE06 missed the measured gap by 0.3 eV on average.", "The remaining notes are on the crystal's structure and ground state.", "The ground state's moments on uranium are the spins alone, without the orbital moments that spin–orbit coupling brings. The real moments on uranium, and their order, may be quite different, or they may vanish.", "In our tests on UO₂, CeO₂ and CeF₃, the gap in r²SCAN+U was about 1 to 3 eV too narrow (against the measured gaps in Chen and Kaltsoyannis, J. Phys. Chem. C 126, 11426, 2022; Lukens et al., Chemical Science, 2023; and Itoh et al., Journal of Luminescence, 2009).", "With spin–orbit coupling a gap in r²SCAN+U is usually too narrow, so it needn't be nearer the real one than the gap without.", "r²SCAN+U can choose the wrong magnetic order, or give one to a crystal that really has none."], "caution": "Some of these results are doubtful; see the notes after them.", "values": {"refractive_index_at_long_wavelengths": 1.58, "electronic_permittivity": 2.49, "refractive_index_at_589_nm": 1.59, "refractive_index_at_589_nm_by_polarisation": {"along b": 1.58, "nearly perpendicular to the bc plane": 1.58, "at 8° from c": 1.6}, "birefringence_at_long_wavelengths": 0.015, "birefringence_at_589_nm": 0.015, "abbe_number": 79, "onset_of_direct_absorption_at_1_per_μm_eV": 4.8, "onset_above_band_gap_eV": 1.06, "onset_of_direct_absorption_at_10_per_μm_eV": 7.23, "direct_absorption_at_589_nm_per_μm": 0, "efficiency_of_an_ideal_solar_cell_0.5_μm_thick_by_direct_absorption_percent": 0.0}, "structure": {"cell": {"a": 14.163, "b": 4.078, "c": 5.621, "beta": 110.66}, "sites": [["Sr", "4i", 0.3185, 0, 0.3179], ["U", "2a", 0, 0, 0], ["F", "4i", 0.092, 0, 0.4059], ["F", "4i", 0.1486, 0, 0.9373], ["F", "4i", 0.2907, 0, 0.7159], ["F", "4i", 0.4778, 0, 0.1967]], "relaxed_in": "r²SCAN+U (U = 1 eV on uranium)", "starting_structure": "a calculated one from the Alexandria database"}, "ground_state": {"method": "r²SCAN+U", "program": "dft", "energy_above_hull_meV_per_atom": 16, "magnetic_order": "antiferromagnetic", "kind_of_order_is_decided_in_this_method": false}, "notes_on_the_results": {"notes": ["Every transition is moved up by 1.55 eV, which makes the least direct gap 3.74 eV, as in HSE06. That is also its band gap.", "The transition across r²SCAN+U's least direct gap is forbidden or nearly so: its Kane energy 2|p|²/m is under 0.01 eV. No transition at that point up to 3.0 eV higher has a mean Kane energy of 1 eV.", "Direct absorption that is under 1 per μm, but can still matter in a thick piece, begins at the least direct gap of 3.74 eV.", "Some polarisation reaches 1 per μm at 4.79 eV, but from 4.90 to 5.72 eV none does, and only at 6.41 eV do they all. The first polarisation lies along b and the last along b, 2° apart. In between, the strongest absorption falls back to 0.00 per μm, at 6.02 eV.", "Up to 11 eV, the mean ε₂, smoothed by 0.1 eV, has peaks of 0.99 at 7.4 eV and 1.1 at 9.8 eV.", "A weaker band lies below the main absorption, and the onset at 1 per μm may be either's.", "The remaining notes are on the crystal's structure and ground state.", "The magnetic order is undecided, since the lowest states are too close to rank with confidence.", "The gap depends on the order: in r²SCAN+U and on the same k-points, another state, with a net moment of 2.0 μB per formula unit, has a gap that is 0.13 eV narrower."]}, "run_times": {"this_property": ["HSE06 single point with band energies, 2 runs (22 atoms, 36 k-points, bands at 6 k-points, spin-polarised): 6.7 to 8.8 min each on 16 vCPUs.", "PBEsol+U single point, 2 runs (22 atoms, 12 k-points, spin-polarised): 15 to 28 s each on 4 vCPUs (Intel Xeon).", "PBEsol+U search for the lowest filling of the orbitals (22 atoms, 12 k-points, spin-polarised, light settings): 80 s on 4 vCPUs (Intel Xeon).", "r²SCAN+U single point with independent-particle optics, 2 runs (22 atoms, 120 k-points, spin-polarised): 35 s (1 k-point for the optics, 76 empty bands) and 37 min (110 empty bands, k·p interpolation between the k-points) on 16 vCPUs.", "Together these used 14 vCPU-hours."]}}